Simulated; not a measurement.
{"formula": "RbKUS4", "space_group": "Cmcm", "property": "refractive index and optical absorption", "method": {"name": "r²SCAN+rVV10 by independent particles, moved to HSE06's gap, without excitons, local fields, phonons or spin–orbit coupling", "program": "dft", "known_error": "In our tests on 54 crystals with direct gaps over 1.2 eV, it missed the refractive index measured below the gap by 3% on average, while Abbe numbers were about a quarter too high, and absorption near the edge was often only half the measured."}, "notes": ["The onsets share the error of HSE06's gap. In our three tests on gaps that end in an empty f level, HSE06 without spin–orbit coupling lay 0 to 1.1 eV above the measured optical gap.", "The remaining notes are on the crystal's structure and ground state.", "The ground state's two gaps alone don't show whether spin–orbit coupling has inverted the bands.", "With spin–orbit coupling a gap in r²SCAN+rVV10 is usually too narrow, unless the bands are inverted, so it needn't be nearer the real one than the gap without."], "caution": "Some of these results are doubtful; see the notes after them.", "structure": {"cell": {"a": 7.28, "b": 16.03, "c": 7.28}, "sites": [["Rb", "4c", 0, 0.1038, 0.25], ["K", "4c", 0, 0.3921, 0.25], ["U", "4c", 0, 0.7485, 0.25], ["S", "4c", 0, 0.5957, 0.25], ["S", "4c", 0, 0.9006, 0.25], ["S", "8d", 0.25, 0.25, 0]], "relaxed_in": "r²SCAN+rVV10", "starting_structure": "a calculated one from the Alexandria database"}, "values": {"refractive_index_at_long_wavelengths": 2.58, "electronic_permittivity": 6.65, "refractive_index_at_589_nm": 2.09, "refractive_index_at_589_nm_by_polarisation": {"along a": 1.6, "along b": 3.06, "along c": 1.6}, "birefringence_at_long_wavelengths": 0.232, "birefringence_at_589_nm": 1.458, "abbe_number": null, "onset_of_direct_absorption_at_1_per_μm_eV": 1.48, "onset_above_band_gap_eV": 0.13, "onset_of_direct_absorption_at_10_per_μm_eV": 1.63, "direct_absorption_at_589_nm_per_μm": 24, "efficiency_of_an_ideal_solar_cell_0.5_μm_thick_by_direct_absorption_percent": 28.9}, "ground_state": {"method": "r²SCAN+rVV10", "program": "dft", "energy_above_hull_meV_per_atom": 55, "magnetic_order": "none"}, "notes_on_the_results": {"notes": ["Every transition is moved up by 0.71 eV, which makes the least direct gap 1.35 eV, as in HSE06. That is also its band gap.", "The transition across r²SCAN+rVV10's least direct gap, at Γ, is forbidden or nearly so: its Kane energy 2|p|²/m is under 0.01 eV. The first transition at that point whose mean Kane energy is 1 eV or more lies 0.26 eV higher.", "Some polarisation reaches 1 per μm at 1.47 eV, and at 1.75 eV all of them do, a spread of 0.28 eV. By axis, it is first reached at 1.47 eV along a, 1.75 eV along b and 1.47 eV along c.", "Up to 8 eV, the mean ε₂, smoothed by 0.1 eV, has peaks of 9.5 at 1.8 eV and 6.9 at 5.6 eV.", "Light of 589 nm lies above the direct gap, so the index there is the real part of a complex one, which we haven't tested and which can change fast with the wavelength. The mean index doesn't rise from 656 nm to 486, where it is 2.78 and 2.06, so it has no Abbe number.", "The mean indices, the absorption, its onsets and the efficiency are from n and k averaged over the three principal polarisations, whose permittivities are the eigenvalues of the complex tensor. The electronic permittivity is the mean of those eigenvalues in the static limit, and so needn't be the mean index squared. At 589 nm the three polarisations have indices of 1.60, 1.60 and 3.06, and coefficients 4πk/λ of 35, 35 and 0.82 per μm. Where the polarisations differ much, a real film or powder can be far from their mean, depending on its grains' size and orientation. Strong transitions at lower photon energies push at least one polarisation's ε₁ near or below zero there. Local fields and those transitions' lifetimes would move and weaken that resonance, so the values at this wavelength are only rough.", "Sunlight (AM1.5G) offers 34.8 mA/cm² above the band gap of 1.35 eV, of which a film 500 nm thick on a mirror, with no reflection at its front, absorbs 30.0. With only the radiative loss of a perfect absorber with that gap, a film's efficiency would be 28.9%. That is as uncertain as the absorption near the edge.", "The shift exceeds the gap that it corrects, so the strength of the absorption near the edge is uncertain. With an empty 5f shell, the real absorption can begin far under HSE06's gap. UO₃'s begins about 1 eV under it (Wei et al., Chem. Sci. 16, 6744, 2025), and uranyl salts absorb from 2.5 eV (Skrodzki et al., Sci. Rep. 8, 11629, 2018), though our HSE06 gives UO₂F₂ a gap of 5.0 eV. If p, d or f levels of uranium form a band edge, spin–orbit coupling mixes them, which can brighten a weak or forbidden transition, though not one that parity forbids, and can shrink the spread between polarisations. r²SCAN+rVV10 misplaces the f levels of uranium, so the transitions from or to them are unreliable.", "Spin–orbit coupling, which is left out, narrows the least direct gap by 0.39 eV, and may move the onsets by as much. A solar cell's efficiency could be far from this one.", "The remaining notes are on the crystal's structure and ground state.", "At its size, the gap in r²SCAN+rVV10 is typically 20 to 40% too narrow, by our tests, and can be under half the real one."]}, "run_times": {"this_property": ["HSE06 single point with band energies (14 atoms, 36 k-points, bands at 4 k-points): 3.2 min on 16 vCPUs (AMD EPYC).", "r²SCAN+rVV10 single point with independent-particle optics (14 atoms, 90 k-points, 155 bands, k·p interpolation between the k-points): 3.1 min on 4 vCPUs (Intel Xeon).", "r²SCAN+rVV10 single point with independent-particle optics (14 atoms, 90 k-points, 1 k-point for the optics, 47 empty bands): 81 s on 4 vCPUs (Intel Xeon).", "Together these used 68 vCPU-minutes."]}}